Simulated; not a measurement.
{"material": "amorphous Ba₀.₈Si₀.₂O₁.₂ on GaN", "family": "amorphous insulators on GaN and silicon carbide", "design": {"channel": "GaN", "host": "Ba", "guest": "Si", "share": 0.2, "nitrogen": 0}, "what": "one periodic stack of amorphous Ba₀.₈Si₀.₂O₁.₂ and GaN(0001), with two interfaces", "formula": "Ba36Ga120H18N120O63Si9", "method": "Quenched from the melt with the learned potential PET-MAD, and partly relaxed in r²SCAN with the channel's inner planes held. The barriers use this stack's line-up, HSE06 edges for the channel, and dielectric-dependent PBE0 edges for the vibrating glass. The channel is two mirrored halves, whose backs are capped with hydrogen and face each other across a gap.", "check_against_measurements": {"summary": "Barriers for holes were compared with 18 photoemission values from three groups, mostly of simple oxides on GaN. A change of insulator within one group's values was 0.63 eV off, against 1.03 eV for predicting no change, but among the metal oxides alone it was hardly better than predicting no change. Barriers for electrons failed the same check (1.6 eV off, no better than no change), and oxynitrides, the interface's own dipole and the other properties are unchecked.", "properties": {"barrier for holes": {"bar": "missed, with an error in a change of 0.63 eV, where 0.5 was allowed and predicting no change gives 1.03", "least_change_taken_as_resolved": "0.65 eV"}}, "failed": {"barrier for electrons": "an error in a change of 1.63 eV, against a bar of 0.50 and 1.60 for predicting no change"}}, "known_limit": "Against 12 measured cases on GaN and SiC, ten of this method's conduction edges were within about 0.8 eV, as often high as low. MgO's was about 3 eV too low, and that of an oxide of Al and Ti 1.5 eV too high. So a change in the barrier for electrons between insulators was no better than predicting none.", "caveats": ["By our own rule, a cell is partly crystallised if its cations' strongest Bragg peak is over half a perfect crystal's. Glassy ones have 0.15 to 0.4 of it, and some lie between.", "The hybrid's gaps of these glasses can miss those of real films by about 2 eV either way. Silica's is 9.9 eV against a measured 8.9 (Afanas'ev and Stesmans, 2000), and MgO's barriers on GaN are 2.3 eV for holes and 0.1 for electrons, against a measured 1.2 and 2.8 (Supardan and colleagues, 2019)."], "quench_ps": 13.8, "partly_crystallised": false, "strongest_bragg_peak_of_the_cations": 0.307, "barriers_ev": {"electrons": 1.579, "holes": 0.176}, "r2scan_gap_at_one_k_point_ev": 1.399, "largest_force_left_ev_angstrom": 0.116, "structure_from_learned_potential": {"lattice_angstrom": [[9.567, 5.524, 0.0], [-9.567, 5.524, 0.0], [0.0, 0.0, 51.16]], "sites_fractional": [["Ga", 0.0025, 0.4981, 0.5518], ["Ga", 0.1596, 0.8253, 0.5388], ["Ga", 0.0173, 0.0003, 0.5492], ["Ga", 0.1673, 0.3285, 0.5522], ["Ga", 0.3373, 0.6783, 0.5524], ["Ga", 0.3456, 0.1577, 0.5468], ["Ga", 0.4967, 0.4947, 0.5515], ["Ga", 0.6725, 0.8389, 0.5512], ["Ga", 0.4925, 0.0137, 0.5466], ["Ga", 0.6654, 0.3323, 0.539], ["Ga", 0.8249, 0.6631, 0.5501], ["Ga", 0.8304, 0.1686, 0.5515], ["N", 0.1655, 0.6607, 0.5359], ["N", 0.3234, 0.9896, 0.5316], ["N", 0.1804, 0.1702, 0.5365], ["N", 0.3326, 0.5041, 0.5391], ["N", 0.5047, 0.8455, 0.538], ["N", 0.4989, 0.3334, 0.5343], ["N", 0.6604, 0.6654, 0.5371], ["N", 0.8446, 0.0051, 0.5382], ["N", 0.6675, 0.166, 0.5343], ["N", 0.8356, 0.5002, 0.5365], ["N", 0.9918, 0.825, 0.5347], ["N", 0.0006, 0.3317, 0.5379], ["Ga", 0.1672, 0.6625, 0.4972], ["Ga", 0.3339, 0.0006, 0.4947], ["Ga", 0.168, 0.168, 0.4983], ["Ga", 0.3328, 0.5002, 0.4998], ["Ga", 0.5007, 0.8338, 0.499], ["Ga", 0.4975, 0.3344, 0.4963], ["Ga", 0.6649, 0.6664, 0.4988], ["Ga", 0.8346, 0.0007, 0.4992], ["Ga", 0.6679, 0.1643, 0.4962], ["Ga", 0.8373, 0.5034, 0.4974], ["Ga", 0.9963, 0.8329, 0.4965], ["Ga", 0.0002, 0.3325, 0.4993], ["N", 0.0, 0.5, 0.4852], ["N", 0.1667, 0.8333, 0.4852], ["N", 0.0, 0.0, 0.4852], ["N", 0.1667, 0.3333, 0.4852], ["N", 0.3333, 0.6667, 0.4852], ["N", 0.3333, 0.1667, 0.4852], ["N", 0.5, 0.5, 0.4852], ["N", 0.6667, 0.8333, 0.4852], ["N", 0.5, 0.0, 0.4852], ["N", 0.6667, 0.3333, 0.4852], ["N", 0.8333, 0.6667, 0.4852], ["N", 0.8333, 0.1667, 0.4852], ["Ga", 0.0, 0.5, 0.4469], ["Ga", 0.1667, 0.8333, 0.4469], ["Ga", 0.0, 0.0, 0.4469], ["Ga", 0.1667, 0.3333, 0.4469], ["Ga", 0.3333, 0.6667, 0.4469], ["Ga", 0.3333, 0.1667, 0.4469], ["Ga", 0.5, 0.5, 0.4469], ["Ga", 0.6667, 0.8333, 0.4469], ["Ga", 0.5, 0.0, 0.4469], ["Ga", 0.6667, 0.3333, 0.4469], ["Ga", 0.8333, 0.6667, 0.4469], ["Ga", 0.8333, 0.1667, 0.4469], ["N", 0.1667, 0.6667, 0.4344], ["N", 0.3333, 1.0, 0.4344], ["N", 0.1667, 0.1667, 0.4344], ["N", 0.3333, 0.5, 0.4344], ["N", 0.5, 0.8333, 0.4344], ["N", 0.5, 0.3333, 0.4344], ["N", 0.6667, 0.6667, 0.4344], ["N", 0.8333, 1.0, 0.4344], ["N", 0.6667, 0.1667, 0.4344], ["N", 0.8333, 0.5, 0.4344], ["N", 0.0, 0.8333, 0.4344], ["N", 1.0, 0.3333, 0.4344], ["Ga", 0.1667, 0.6667, 0.3961], ["Ga", 0.3333, 1.0, 0.3961], ["Ga", 0.1667, 0.1667, 0.3961], ["Ga", 0.3333, 0.5, 0.3961], ["Ga", 0.5, 0.8333, 0.3961], ["Ga", 0.5, 0.3333, 0.3961], ["Ga", 0.6667, 0.6667, 0.3961], ["Ga", 0.8333, 1.0, 0.3961], ["Ga", 0.6667, 0.1667, 0.3961], ["Ga", 0.8333, 0.5, 0.3961], ["Ga", 0.0, 0.8333, 0.3961], ["Ga", 1.0, 0.3333, 0.3961], ["N", 0.0, 0.5, 0.3836], ["N", 0.1667, 0.8333, 0.3836], ["N", 0.0, 0.0, 0.3836], ["N", 0.1667, 0.3333, 0.3836], ["N", 0.3333, 0.6667, 0.3836], ["N", 0.3333, 0.1667, 0.3836], ["N", 0.5, 0.5, 0.3836], ["N", 0.6667, 0.8333, 0.3836], ["N", 0.5, 0.0, 0.3836], ["N", 0.6667, 0.3333, 0.3836], ["N", 0.8333, 0.6667, 0.3836], ["N", 0.8333, 0.1667, 0.3836], ["Ga", 0.0, 0.5, 0.3454], ["Ga", 0.1667, 0.8333, 0.3454], ["Ga", 0.0, 0.0, 0.3454], ["Ga", 0.1667, 0.3333, 0.3454], ["Ga", 0.3333, 0.6667, 0.3454], ["Ga", 0.3333, 0.1667, 0.3454], ["Ga", 0.5, 0.5, 0.3454], ["Ga", 0.6667, 0.8333, 0.3454], ["Ga", 0.5, 0.0, 0.3454], ["Ga", 0.6667, 0.3333, 0.3454], ["Ga", 0.8333, 0.6667, 0.3454], ["Ga", 0.8333, 0.1667, 0.3454], ["N", 0.1667, 0.6667, 0.3329], ["N", 0.3333, 1.0, 0.3329], ["N", 0.1667, 0.1667, 0.3329], ["N", 0.3333, 0.5, 0.3329], ["N", 0.5, 0.8333, 0.3329], ["N", 0.5, 0.3333, 0.3329], ["N", 0.6667, 0.6667, 0.3329], ["N", 0.8333, 1.0, 0.3329], ["N", 0.6667, 0.1667, 0.3329], ["N", 0.8333, 0.5, 0.3329], ["N", 0.0, 0.8333, 0.3329], ["N", 1.0, 0.3333, 0.3329], ["H", 0.3333, 1.0, 0.3129], ["H", 0.1667, 0.1667, 0.3129], ["H", 0.3333, 0.5, 0.3129], ["H", 0.5, 0.8333, 0.3129], ["H", 0.6667, 0.6667, 0.3129], ["H", 0.6667, 0.1667, 0.3129], ["H", 0.8333, 0.5, 0.3129], ["H", 0.0, 0.8333, 0.3129], ["H", 1.0, 0.3333, 0.3129], ["Ga", 0.0022, 0.5018, 0.9954], ["Ga", 0.1734, 0.8574, 0.0009], ["Ga", 0.9999, 0.9983, 0.0085], ["Ga", 0.1584, 0.3222, 0.9982], ["Ga", 0.3298, 0.6657, 0.0068], ["Ga", 0.3173, 0.1467, 0.0015], ["Ga", 0.4911, 0.4965, 0.9972], ["Ga", 0.6647, 0.8268, 0.9993], ["Ga", 0.5028, 0.0008, 0.0019], ["Ga", 0.6617, 0.3331, 0.9965], ["Ga", 0.8391, 0.6695, 0.9965], ["Ga", 0.8307, 0.1675, 0.0003], ["N", 0.1659, 0.6773, 0.0104], ["N", 0.3436, 0.0006, 0.0159], ["N", 0.1649, 0.1653, 0.0149], ["N", 0.3234, 0.4944, 0.0125], ["N", 0.5014, 0.8304, 0.0132], ["N", 0.488, 0.3264, 0.0102], ["N", 0.6661, 0.6618, 0.0108], ["N", 0.8302, 0.9974, 0.0125], ["N", 0.6668, 0.1702, 0.0127], ["N", 0.834, 0.5003, 0.0099], ["N", 0.9985, 0.8308, 0.0142], ["N", 0.9982, 0.3339, 0.0113], ["Ga", 0.1638, 0.6672, 0.0506], ["Ga", 0.3348, 0.0002, 0.0526], ["Ga", 0.1687, 0.1689, 0.0525], ["Ga", 0.3327, 0.4971, 0.051], ["Ga", 0.5017, 0.8345, 0.0517], ["Ga", 0.4995, 0.3327, 0.0494], ["Ga", 0.6671, 0.6654, 0.0495], ["Ga", 0.831, 0.0, 0.0515], ["Ga", 0.6669, 0.1687, 0.0506], ["Ga", 0.8332, 0.4996, 0.0488], ["Ga", 0.9989, 0.8301, 0.0521], ["Ga", 0.0002, 0.3342, 0.0498], ["N", 0.0, 0.5, 0.0633], ["N", 0.1667, 0.8333, 0.0633], ["N", 0.0, 0.0, 0.0633], ["N", 0.1667, 0.3333, 0.0633], ["N", 0.3333, 0.6667, 0.0633], ["N", 0.3333, 0.1667, 0.0633], ["N", 0.5, 0.5, 0.0633], ["N", 0.6667, 0.8333, 0.0633], ["N", 0.5, 0.0, 0.0633], ["N", 0.6667, 0.3333, 0.0633], ["N", 0.8333, 0.6667, 0.0633], ["N", 0.8333, 0.1667, 0.0633], ["Ga", 0.0, 0.5, 0.1015], ["Ga", 0.1667, 0.8333, 0.1015], ["Ga", 0.0, 0.0, 0.1015], ["Ga", 0.1667, 0.3333, 0.1015], ["Ga", 0.3333, 0.6667, 0.1015], ["Ga", 0.3333, 0.1667, 0.1015], ["Ga", 0.5, 0.5, 0.1015], ["Ga", 0.6667, 0.8333, 0.1015], ["Ga", 0.5, 0.0, 0.1015], ["Ga", 0.6667, 0.3333, 0.1015], ["Ga", 0.8333, 0.6667, 0.1015], ["Ga", 0.8333, 0.1667, 0.1015], ["N", 0.1667, 0.6667, 0.114], ["N", 0.3333, 1.0, 0.114], ["N", 0.1667, 0.1667, 0.114], ["N", 0.3333, 0.5, 0.114], ["N", 0.5, 0.8333, 0.114], ["N", 0.5, 0.3333, 0.114], ["N", 0.6667, 0.6667, 0.114], ["N", 0.8333, 1.0, 0.114], ["N", 0.6667, 0.1667, 0.114], ["N", 0.8333, 0.5, 0.114], ["N", 0.0, 0.8333, 0.114], ["N", 1.0, 0.3333, 0.114], ["Ga", 0.1667, 0.6667, 0.1523], ["Ga", 0.3333, 1.0, 0.1523], ["Ga", 0.1667, 0.1667, 0.1523], ["Ga", 0.3333, 0.5, 0.1523], ["Ga", 0.5, 0.8333, 0.1523], ["Ga", 0.5, 0.3333, 0.1523], ["Ga", 0.6667, 0.6667, 0.1523], ["Ga", 0.8333, 1.0, 0.1523], ["Ga", 0.6667, 0.1667, 0.1523], ["Ga", 0.8333, 0.5, 0.1523], ["Ga", 0.0, 0.8333, 0.1523], ["Ga", 1.0, 0.3333, 0.1523], ["N", 0.0, 0.5, 0.1648], ["N", 0.1667, 0.8333, 0.1648], ["N", 0.0, 0.0, 0.1648], ["N", 0.1667, 0.3333, 0.1648], ["N", 0.3333, 0.6667, 0.1648], ["N", 0.3333, 0.1667, 0.1648], ["N", 0.5, 0.5, 0.1648], ["N", 0.6667, 0.8333, 0.1648], ["N", 0.5, 0.0, 0.1648], ["N", 0.6667, 0.3333, 0.1648], ["N", 0.8333, 0.6667, 0.1648], ["N", 0.8333, 0.1667, 0.1648], ["Ga", 0.0, 0.5, 0.2031], ["Ga", 0.1667, 0.8333, 0.2031], ["Ga", 0.0, 0.0, 0.2031], ["Ga", 0.1667, 0.3333, 0.2031], ["Ga", 0.3333, 0.6667, 0.2031], ["Ga", 0.3333, 0.1667, 0.2031], ["Ga", 0.5, 0.5, 0.2031], ["Ga", 0.6667, 0.8333, 0.2031], ["Ga", 0.5, 0.0, 0.2031], ["Ga", 0.6667, 0.3333, 0.2031], ["Ga", 0.8333, 0.6667, 0.2031], ["Ga", 0.8333, 0.1667, 0.2031], ["N", 0.1667, 0.6667, 0.2156], ["N", 0.3333, 1.0, 0.2156], ["N", 0.1667, 0.1667, 0.2156], ["N", 0.3333, 0.5, 0.2156], ["N", 0.5, 0.8333, 0.2156], ["N", 0.5, 0.3333, 0.2156], ["N", 0.6667, 0.6667, 0.2156], ["N", 0.8333, 1.0, 0.2156], ["N", 0.6667, 0.1667, 0.2156], ["N", 0.8333, 0.5, 0.2156], ["N", 0.0, 0.8333, 0.2156], ["N", 1.0, 0.3333, 0.2156], ["H", 0.3333, 1.0, 0.2355], ["H", 0.1667, 0.1667, 0.2355], ["H", 0.3333, 0.5, 0.2355], ["H", 0.5, 0.8333, 0.2355], ["H", 0.6667, 0.6667, 0.2355], ["H", 0.6667, 0.1667, 0.2355], ["H", 0.8333, 0.5, 0.2355], ["H", 0.0, 0.8333, 0.2355], ["H", 1.0, 0.3333, 0.2355], ["O", 0.2112, 1.0, 0.9743], ["Si", 0.09, 0.5877, 0.8785], ["Si", 0.7486, 0.0054, 0.8986], ["Ba", 0.4609, 0.3605, 0.8088], ["Ba", 0.632, 0.6471, 0.6168], ["Ba", 0.9192, 0.0556, 0.6064], ["O", 0.2545, 0.2675, 0.7824], ["O", 0.6497, 0.7378, 0.6836], ["Ba", 0.1023, 0.7515, 0.9333], ["Ba", 0.2551, 0.4739, 0.9358], ["Ba", 0.1213, 0.1788, 0.6718], ["O", 0.0189, 0.2384, 0.8305], ["O", 0.0918, 0.7015, 0.8582], ["O", 0.4128, 0.303, 0.8582], ["O", 0.356, 0.367, 0.6559], ["Si", 0.9862, 0.1817, 0.731], ["O", 0.7544, 0.862, 0.9028], ["O", 0.6846, 0.8522, 0.5867], ["O", 0.8028, 0.6351, 0.8158], ["Ba", 0.1907, 0.4968, 0.6157], ["Ba", 0.772, 0.4557, 0.8545], ["O", 0.6591, 0.8543, 0.9633], ["O", 0.4031, 0.1069, 0.7045], ["Ba", 0.5039, 0.7236, 0.8617], ["Ba", 0.1448, 0.2022, 0.8712], ["Ba", 0.9225, 0.7479, 0.6735], ["O", 0.3335, 0.7228, 0.5867], ["O", 0.0567, 0.4433, 0.8619], ["O", 0.3323, 0.9763, 0.7786], ["O", 0.5554, 0.6282, 0.8173], ["O", 0.1349, 0.7261, 0.6915], ["O", 0.0901, 0.6205, 0.7623], ["Ba", 0.7474, 0.3892, 0.603], ["Ba", 0.6686, 0.6322, 0.9322], ["Ba", 0.2767, 0.1467, 0.7429], ["O", 0.7904, 0.5586, 0.6423], ["O", 0.147, 0.2907, 0.7195], ["O", 0.5255, 0.1532, 0.8157], ["Ba", 0.5776, 0.3609, 0.672], ["Ba", 0.9859, 0.0218, 0.9412], ["O", 0.5055, 0.9842, 0.9657], ["O", 0.1734, 0.5123, 0.814], ["O", 0.3732, 0.3589, 0.907], ["O", 0.5836, 0.9405, 0.6886], ["O", 0.8927, 0.3806, 0.8196], ["Ba", 0.0569, 0.7736, 0.6048], ["Si", 0.4923, 0.3763, 0.8854], ["O", 0.5989, 0.0346, 0.7774], ["O", 0.1513, 0.2954, 0.5877], ["Ba", 0.7056, 0.8514, 0.7314], ["O", 0.8844, 0.7242, 0.9625], ["O", 0.1187, 0.968, 0.9087], ["O", 0.136, 0.0076, 0.8408], ["Si", 0.4953, 0.0972, 0.7852], ["Ba", 0.9406, 0.8273, 0.8677], ["O", 0.0414, 0.5131, 0.9608], ["Ba", 0.3669, 0.5577, 0.6868], ["O", 0.7651, 0.3691, 0.7043], ["O", 0.5719, 0.2923, 0.8961], ["O", 0.987, 0.0494, 0.7451], ["Ba", 0.6301, 0.1415, 0.7258], ["Ba", 0.7829, 0.1893, 0.6628], ["Si", 0.6134, 0.8464, 0.6675], ["O", 0.612, 0.5404, 0.8816], ["Ba", 0.8486, 0.435, 0.7715], ["O", 0.4686, 0.7522, 0.6504], ["O", 0.8231, 0.6539, 0.5853], ["O", 0.2246, 0.6374, 0.8974], ["Ba", 0.2728, 0.8054, 0.7337], ["Ba", 0.365, 0.0158, 0.8564], ["Si", 0.7241, 0.7265, 0.8106], ["O", 0.9457, 0.2761, 0.7503], ["O", 0.5635, 0.1792, 0.6398], ["O", 0.8733, 0.1213, 0.7071], ["Ba", 0.7264, 0.0799, 0.8257], ["O", 0.4669, 0.5208, 0.9633], ["O", 0.5373, 0.2357, 0.7668], ["O", 0.0764, 0.9876, 0.5823], ["O", 0.9036, 0.1397, 0.9038], ["O", 0.4117, 0.6782, 0.737], ["O", 0.1424, 0.2639, 0.9647], ["O", 0.7397, 0.9451, 0.6471], ["Ba", 0.154, 0.7472, 0.8093], ["O", 0.4466, 0.1129, 0.5742], ["O", 0.0476, 0.3549, 0.6582], ["O", 0.419, 0.843, 0.8308], ["Ba", 0.5375, 0.9496, 0.6069], ["O", 0.1063, 0.9507, 0.6466], ["Ba", 0.8248, 0.3274, 0.9286], ["Ba", 0.4115, 0.1792, 0.937], ["Ba", 0.013, 0.4675, 0.7018], ["Si", 0.6467, 0.9905, 0.9543], ["O", 0.0047, 0.5156, 0.5873], ["Ba", 0.2063, 0.4523, 0.765], ["Si", 0.0408, 0.3957, 0.83], ["O", 0.6451, 0.3278, 0.9613], ["O", 0.734, 0.7867, 0.7808], ["O", 0.666, 0.0048, 0.8727], ["O", 0.784, 0.1661, 0.5861], ["O", 0.7908, 0.1277, 0.965], ["O", 0.4914, 0.4452, 0.5859], ["Ba", 0.0311, 0.0545, 0.7992], ["Ba", 0.3397, 0.9497, 0.6671], ["O", 0.9502, 0.5457, 0.897], ["Ba", 0.3256, 0.2149, 0.6093], ["Ba", 0.4742, 0.7671, 0.7886], ["O", 0.7839, 0.8618, 0.8306], ["O", 0.6458, 0.0106, 0.9231]]}, "structure_after_r2scan": {"lattice_angstrom": [[9.567, 5.524, 0.0], [-9.567, 5.524, 0.0], [0.0, 0.0, 51.16]], "sites_fractional": [["Ga", 0.0034, 0.4991, 0.5518], ["Ga", 0.1602, 0.8271, 0.5404], ["Ga", 0.0169, 0.9995, 0.5492], ["Ga", 0.1675, 0.3291, 0.5522], ["Ga", 0.3385, 0.6796, 0.5522], ["Ga", 0.3455, 0.1587, 0.5473], ["Ga", 0.4974, 0.4959, 0.5515], ["Ga", 0.6729, 0.8397, 0.5512], ["Ga", 0.4933, 0.0138, 0.5468], ["Ga", 0.6641, 0.3309, 0.54], ["Ga", 0.825, 0.6638, 0.5498], ["Ga", 0.8313, 0.1695, 0.5514], ["N", 0.1665, 0.6628, 0.536], ["N", 0.3238, 0.9904, 0.532], ["N", 0.1801, 0.1702, 0.5366], ["N", 0.3329, 0.5047, 0.5389], ["N", 0.5057, 0.8463, 0.5377], ["N", 0.4989, 0.3339, 0.5344], ["N", 0.6605, 0.6665, 0.5369], ["N", 0.8453, 0.0058, 0.5381], ["N", 0.6679, 0.166, 0.5342], ["N", 0.8347, 0.4992, 0.5365], ["N", 0.9923, 0.825, 0.5345], ["N", 0.0013, 0.3327, 0.5377], ["Ga", 0.1672, 0.6634, 0.4976], ["Ga", 0.3334, 0.0002, 0.4951], ["Ga", 0.1683, 0.1682, 0.4985], ["Ga", 0.3328, 0.5004, 0.4999], ["Ga", 0.501, 0.8343, 0.4991], ["Ga", 0.4979, 0.3345, 0.4966], ["Ga", 0.6648, 0.6666, 0.4989], ["Ga", 0.8349, 0.001, 0.4994], ["Ga", 0.6679, 0.1647, 0.4965], ["Ga", 0.8367, 0.5028, 0.4978], ["Ga", 0.9969, 0.8328, 0.4967], ["Ga", 0.0004, 0.3328, 0.4994], ["N", 0.0, 0.5, 0.4852], ["N", 0.1667, 0.8333, 0.4852], ["N", 0.0, 0.0, 0.4852], ["N", 0.1667, 0.3333, 0.4852], ["N", 0.3333, 0.6667, 0.4852], ["N", 0.3333, 0.1667, 0.4852], ["N", 0.5, 0.5, 0.4852], ["N", 0.6667, 0.8333, 0.4852], ["N", 0.5, 0.0, 0.4852], ["N", 0.6667, 0.3333, 0.4852], ["N", 0.8333, 0.6667, 0.4852], ["N", 0.8333, 0.1667, 0.4852], ["Ga", 0.0, 0.5, 0.4469], ["Ga", 0.1667, 0.8333, 0.4469], ["Ga", 0.0, 0.0, 0.4469], ["Ga", 0.1667, 0.3333, 0.4469], ["Ga", 0.3333, 0.6667, 0.4469], ["Ga", 0.3333, 0.1667, 0.4469], ["Ga", 0.5, 0.5, 0.4469], ["Ga", 0.6667, 0.8333, 0.4469], ["Ga", 0.5, 0.0, 0.4469], ["Ga", 0.6667, 0.3333, 0.4469], ["Ga", 0.8333, 0.6667, 0.4469], ["Ga", 0.8333, 0.1667, 0.4469], ["N", 0.1667, 0.6667, 0.4344], ["N", 0.3333, 1.0, 0.4344], ["N", 0.1667, 0.1667, 0.4344], ["N", 0.3333, 0.5, 0.4344], ["N", 0.5, 0.8333, 0.4344], ["N", 0.5, 0.3333, 0.4344], ["N", 0.6667, 0.6667, 0.4344], ["N", 0.8333, 1.0, 0.4344], ["N", 0.6667, 0.1667, 0.4344], ["N", 0.8333, 0.5, 0.4344], ["N", 0.0, 0.8333, 0.4344], ["N", 1.0, 0.3333, 0.4344], ["Ga", 0.1667, 0.6667, 0.3961], ["Ga", 0.3333, 1.0, 0.3961], ["Ga", 0.1667, 0.1667, 0.3961], ["Ga", 0.3333, 0.5, 0.3961], ["Ga", 0.5, 0.8333, 0.3961], ["Ga", 0.5, 0.3333, 0.3961], ["Ga", 0.6667, 0.6667, 0.3961], ["Ga", 0.8333, 1.0, 0.3961], ["Ga", 0.6667, 0.1667, 0.3961], ["Ga", 0.8333, 0.5, 0.3961], ["Ga", 0.0, 0.8333, 0.3961], ["Ga", 1.0, 0.3333, 0.3961], ["N", 0.0, 0.5, 0.3836], ["N", 0.1667, 0.8333, 0.3836], ["N", 0.0, 0.0, 0.3836], ["N", 0.1667, 0.3333, 0.3836], ["N", 0.3333, 0.6667, 0.3836], ["N", 0.3333, 0.1667, 0.3836], ["N", 0.5, 0.5, 0.3836], ["N", 0.6667, 0.8333, 0.3836], ["N", 0.5, 0.0, 0.3836], ["N", 0.6667, 0.3333, 0.3836], ["N", 0.8333, 0.6667, 0.3836], ["N", 0.8333, 0.1667, 0.3836], ["Ga", 0.0, 0.5, 0.3454], ["Ga", 0.1667, 0.8333, 0.3454], ["Ga", 0.0, 0.0, 0.3454], ["Ga", 0.1667, 0.3333, 0.3454], ["Ga", 0.3333, 0.6667, 0.3454], ["Ga", 0.3333, 0.1667, 0.3454], ["Ga", 0.5, 0.5, 0.3454], ["Ga", 0.6667, 0.8333, 0.3454], ["Ga", 0.5, 0.0, 0.3454], ["Ga", 0.6667, 0.3333, 0.3454], ["Ga", 0.8333, 0.6667, 0.3454], ["Ga", 0.8333, 0.1667, 0.3454], ["N", 0.1667, 0.6667, 0.3329], ["N", 0.3333, 1.0, 0.3329], ["N", 0.1667, 0.1667, 0.3329], ["N", 0.3333, 0.5, 0.3329], ["N", 0.5, 0.8333, 0.3329], ["N", 0.5, 0.3333, 0.3329], ["N", 0.6667, 0.6667, 0.3329], ["N", 0.8333, 1.0, 0.3329], ["N", 0.6667, 0.1667, 0.3329], ["N", 0.8333, 0.5, 0.3329], ["N", 0.0, 0.8333, 0.3329], ["N", 1.0, 0.3333, 0.3329], ["H", 0.3333, 1.0, 0.3129], ["H", 0.1667, 0.1667, 0.3129], ["H", 0.3333, 0.5, 0.3129], ["H", 0.5, 0.8333, 0.3129], ["H", 0.6667, 0.6667, 0.3129], ["H", 0.6667, 0.1667, 0.3129], ["H", 0.8333, 0.5, 0.3129], ["H", 0.0, 0.8333, 0.3129], ["H", 1.0, 0.3333, 0.3129], ["Ga", 0.0038, 0.5034, 0.9954], ["Ga", 0.1733, 0.8573, 0.0009], ["Ga", 0.0017, 0.9981, 0.0073], ["Ga", 0.1609, 0.324, 0.9975], ["Ga", 0.3308, 0.6672, 0.0066], ["Ga", 0.3178, 0.1469, 0.0016], ["Ga", 0.4927, 0.4965, 0.9965], ["Ga", 0.6654, 0.8279, 0.9991], ["Ga", 0.5035, 0.0013, 0.0014], ["Ga", 0.6623, 0.3337, 0.9965], ["Ga", 0.8399, 0.6704, 0.9962], ["Ga", 0.8309, 0.1678, 1.0], ["N", 0.1667, 0.6779, 0.0109], ["N", 0.3442, 0.0007, 0.0157], ["N", 0.1651, 0.1664, 0.0147], ["N", 0.3258, 0.4963, 0.012], ["N", 0.5025, 0.8316, 0.0132], ["N", 0.4886, 0.3265, 0.0104], ["N", 0.6664, 0.6624, 0.0105], ["N", 0.8319, 0.9981, 0.0122], ["N", 0.6674, 0.1702, 0.0127], ["N", 0.835, 0.5011, 0.01], ["N", 0.9988, 0.8308, 0.0143], ["N", 0.9995, 0.3341, 0.011], ["Ga", 0.1639, 0.6675, 0.0505], ["Ga", 0.3351, 0.0003, 0.0524], ["Ga", 0.1682, 0.1688, 0.0521], ["Ga", 0.3327, 0.4972, 0.0506], ["Ga", 0.5018, 0.8347, 0.0515], ["Ga", 0.4993, 0.3327, 0.0492], ["Ga", 0.6671, 0.6654, 0.0492], ["Ga", 0.8315, 0.0001, 0.0511], ["Ga", 0.6668, 0.1687, 0.0504], ["Ga", 0.8334, 0.4999, 0.0487], ["Ga", 0.9987, 0.8304, 0.0519], ["Ga", 0.0003, 0.3342, 0.0495], ["N", 0.0, 0.5, 0.0633], ["N", 0.1667, 0.8333, 0.0633], ["N", 0.0, 0.0, 0.0633], ["N", 0.1667, 0.3333, 0.0633], ["N", 0.3333, 0.6667, 0.0633], ["N", 0.3333, 0.1667, 0.0633], ["N", 0.5, 0.5, 0.0633], ["N", 0.6667, 0.8333, 0.0633], ["N", 0.5, 0.0, 0.0633], ["N", 0.6667, 0.3333, 0.0633], ["N", 0.8333, 0.6667, 0.0633], ["N", 0.8333, 0.1667, 0.0633], ["Ga", 0.0, 0.5, 0.1015], ["Ga", 0.1667, 0.8333, 0.1015], ["Ga", 0.0, 0.0, 0.1015], ["Ga", 0.1667, 0.3333, 0.1015], ["Ga", 0.3333, 0.6667, 0.1015], ["Ga", 0.3333, 0.1667, 0.1015], ["Ga", 0.5, 0.5, 0.1015], ["Ga", 0.6667, 0.8333, 0.1015], ["Ga", 0.5, 0.0, 0.1015], ["Ga", 0.6667, 0.3333, 0.1015], ["Ga", 0.8333, 0.6667, 0.1015], ["Ga", 0.8333, 0.1667, 0.1015], ["N", 0.1667, 0.6667, 0.114], ["N", 0.3333, 1.0, 0.114], ["N", 0.1667, 0.1667, 0.114], ["N", 0.3333, 0.5, 0.114], ["N", 0.5, 0.8333, 0.114], ["N", 0.5, 0.3333, 0.114], ["N", 0.6667, 0.6667, 0.114], ["N", 0.8333, 1.0, 0.114], ["N", 0.6667, 0.1667, 0.114], ["N", 0.8333, 0.5, 0.114], ["N", 0.0, 0.8333, 0.114], ["N", 1.0, 0.3333, 0.114], ["Ga", 0.1667, 0.6667, 0.1523], ["Ga", 0.3333, 1.0, 0.1523], ["Ga", 0.1667, 0.1667, 0.1523], ["Ga", 0.3333, 0.5, 0.1523], ["Ga", 0.5, 0.8333, 0.1523], ["Ga", 0.5, 0.3333, 0.1523], ["Ga", 0.6667, 0.6667, 0.1523], ["Ga", 0.8333, 1.0, 0.1523], ["Ga", 0.6667, 0.1667, 0.1523], ["Ga", 0.8333, 0.5, 0.1523], ["Ga", 0.0, 0.8333, 0.1523], ["Ga", 1.0, 0.3333, 0.1523], ["N", 0.0, 0.5, 0.1648], ["N", 0.1667, 0.8333, 0.1648], ["N", 0.0, 0.0, 0.1648], ["N", 0.1667, 0.3333, 0.1648], ["N", 0.3333, 0.6667, 0.1648], ["N", 0.3333, 0.1667, 0.1648], ["N", 0.5, 0.5, 0.1648], ["N", 0.6667, 0.8333, 0.1648], ["N", 0.5, 0.0, 0.1648], ["N", 0.6667, 0.3333, 0.1648], ["N", 0.8333, 0.6667, 0.1648], ["N", 0.8333, 0.1667, 0.1648], ["Ga", 0.0, 0.5, 0.2031], ["Ga", 0.1667, 0.8333, 0.2031], ["Ga", 0.0, 0.0, 0.2031], ["Ga", 0.1667, 0.3333, 0.2031], ["Ga", 0.3333, 0.6667, 0.2031], ["Ga", 0.3333, 0.1667, 0.2031], ["Ga", 0.5, 0.5, 0.2031], ["Ga", 0.6667, 0.8333, 0.2031], ["Ga", 0.5, 0.0, 0.2031], ["Ga", 0.6667, 0.3333, 0.2031], ["Ga", 0.8333, 0.6667, 0.2031], ["Ga", 0.8333, 0.1667, 0.2031], ["N", 0.1667, 0.6667, 0.2156], ["N", 0.3333, 1.0, 0.2156], ["N", 0.1667, 0.1667, 0.2156], ["N", 0.3333, 0.5, 0.2156], ["N", 0.5, 0.8333, 0.2156], ["N", 0.5, 0.3333, 0.2156], ["N", 0.6667, 0.6667, 0.2156], ["N", 0.8333, 1.0, 0.2156], ["N", 0.6667, 0.1667, 0.2156], ["N", 0.8333, 0.5, 0.2156], ["N", 0.0, 0.8333, 0.2156], ["N", 1.0, 0.3333, 0.2156], ["H", 0.3333, 1.0, 0.2355], ["H", 0.1667, 0.1667, 0.2355], ["H", 0.3333, 0.5, 0.2355], ["H", 0.5, 0.8333, 0.2355], ["H", 0.6667, 0.6667, 0.2355], ["H", 0.6667, 0.1667, 0.2355], ["H", 0.8333, 0.5, 0.2355], ["H", 0.0, 0.8333, 0.2355], ["H", 1.0, 0.3333, 0.2355], ["O", 0.2066, 0.0009, 0.9747], ["Si", 0.0896, 0.5956, 0.8801], ["Si", 0.759, 0.0138, 0.8986], ["Ba", 0.4929, 0.4068, 0.8092], ["Ba", 0.6286, 0.6525, 0.6173], ["Ba", 0.9257, 0.0586, 0.6069], ["O", 0.2912, 0.3199, 0.7822], ["O", 0.6549, 0.7614, 0.6853], ["Ba", 0.1119, 0.7705, 0.9332], ["Ba", 0.2543, 0.491, 0.9358], ["Ba", 0.1374, 0.2114, 0.6725], ["O", 0.0435, 0.2609, 0.8308], ["O", 0.0694, 0.6933, 0.8588], ["O", 0.4253, 0.3284, 0.8575], ["O", 0.3673, 0.3974, 0.6533], ["Si", 0.9996, 0.2147, 0.7311], ["O", 0.7746, 0.8765, 0.9035], ["O", 0.686, 0.8555, 0.5865], ["O", 0.7996, 0.6379, 0.8133], ["Ba", 0.2027, 0.5037, 0.6161], ["Ba", 0.7851, 0.4713, 0.8538], ["O", 0.6594, 0.855, 0.9631], ["O", 0.4261, 0.1561, 0.7038], ["Ba", 0.4824, 0.7332, 0.8624], ["Ba", 0.1567, 0.2198, 0.8728], ["Ba", 0.9328, 0.7886, 0.6742], ["O", 0.3408, 0.7282, 0.5863], ["O", 0.0663, 0.4525, 0.8643], ["O", 0.3459, 0.0248, 0.7812], ["O", 0.5804, 0.6749, 0.8207], ["O", 0.1395, 0.7676, 0.6942], ["O", 0.1028, 0.6591, 0.767], ["Ba", 0.7478, 0.3957, 0.6031], ["Ba", 0.6731, 0.641, 0.9312], ["Ba", 0.3062, 0.1951, 0.7433], ["O", 0.8165, 0.6038, 0.6409], ["O", 0.1612, 0.3248, 0.72], ["O", 0.5597, 0.1936, 0.8163], ["Ba", 0.5861, 0.3868, 0.6718], ["Ba", 0.9858, 0.0285, 0.9414], ["O", 0.5056, 0.9828, 0.9654], ["O", 0.1975, 0.5411, 0.8179], ["O", 0.386, 0.4001, 0.9049], ["O", 0.5957, 0.9695, 0.6888], ["O", 0.9143, 0.4, 0.8203], ["Ba", 0.043, 0.7654, 0.6078], ["Si", 0.5043, 0.4023, 0.8847], ["O", 0.6018, 0.0515, 0.7775], ["O", 0.1519, 0.2966, 0.5874], ["Ba", 0.7231, 0.8867, 0.7324], ["O", 0.886, 0.7284, 0.9624], ["O", 0.1369, 0.9993, 0.9101], ["O", 0.1606, 0.0268, 0.8431], ["Si", 0.5148, 0.1315, 0.7862], ["Ba", 0.9491, 0.848, 0.8665], ["O", 0.0496, 0.5219, 0.9611], ["Ba", 0.3778, 0.5825, 0.6896], ["O", 0.7794, 0.384, 0.6987], ["O", 0.5668, 0.3064, 0.8974], ["O", 0.0033, 0.0914, 0.7482], ["Ba", 0.6525, 0.1763, 0.7262], ["Ba", 0.7945, 0.211, 0.6626], ["Si", 0.6188, 0.8681, 0.6684], ["O", 0.6335, 0.5611, 0.8806], ["Ba", 0.8562, 0.4778, 0.776], ["O", 0.4716, 0.774, 0.652], ["O", 0.8192, 0.6538, 0.5847], ["O", 0.2332, 0.6629, 0.8969], ["Ba", 0.2755, 0.8376, 0.7371], ["Ba", 0.4, 0.0641, 0.8571], ["Si", 0.7417, 0.7494, 0.8088], ["O", 0.9492, 0.3113, 0.7474], ["O", 0.5684, 0.2052, 0.6389], ["O", 0.8927, 0.1419, 0.7065], ["Ba", 0.7485, 0.0977, 0.8245], ["O", 0.4679, 0.5085, 0.9621], ["O", 0.5652, 0.2704, 0.7672], ["O", 0.0767, 0.9832, 0.5818], ["O", 0.9088, 0.1536, 0.9044], ["O", 0.4016, 0.6981, 0.7382], ["O", 0.1544, 0.2734, 0.9637], ["O", 0.7421, 0.9586, 0.6469], ["Ba", 0.1763, 0.7804, 0.813], ["O", 0.4531, 0.1187, 0.574], ["O", 0.0588, 0.385, 0.6588], ["O", 0.4287, 0.8702, 0.8314], ["Ba", 0.5431, 0.9566, 0.6076], ["O", 0.1204, 0.9892, 0.6462], ["Ba", 0.8169, 0.3297, 0.9283], ["Ba", 0.3999, 0.2211, 0.9385], ["Ba", 0.0273, 0.5012, 0.7015], ["Si", 0.6474, 0.9915, 0.9539], ["O", 0.0073, 0.5199, 0.587], ["Ba", 0.202, 0.4772, 0.7667], ["Si", 0.061, 0.4167, 0.8318], ["O", 0.6446, 0.3313, 0.9616], ["O", 0.7263, 0.7822, 0.778], ["O", 0.6812, 0.0102, 0.8719], ["O", 0.7869, 0.1695, 0.5858], ["O", 0.7911, 0.1297, 0.9646], ["O", 0.4948, 0.449, 0.5858], ["Ba", 0.0812, 0.0893, 0.8], ["Ba", 0.3508, 0.9784, 0.6691], ["O", 0.9565, 0.5506, 0.9001], ["Ba", 0.329, 0.2167, 0.6107], ["Ba", 0.4812, 0.7835, 0.7886], ["O", 0.8382, 0.8972, 0.8245], ["O", 0.648, 0.0085, 0.9225]]}, "definitions": "The barrier for holes is the channel's valence edge less the insulator's, and that for electrons is the insulator's conduction edge less the channel's. By our own rule, the glass's valence edge passes over one filled level for every 20 anions, which in oxides usually puts it 0.2 to 0.7 eV under the highest, and with nitrogen can put it further. Its conduction edge passes over up to as many empty levels that are spread over fewer than ten atoms.", "run_times": ["r²SCAN and HSE06 on the channel's crystal (4 atoms): 11 s on 16 vCPUs (Intel Xeon).", "melt, quench and vibrations of the glass with PET-MAD, 6 runs (99 atoms): 1,339 to 1,842 s each on 4 vCPUs (AMD EPYC).", "r²SCAN relaxation of the glass in the DFT code, 6 runs (99 atoms): 392 to 1,253 s each on 16 vCPUs (Intel Xeon).", "levels of the glass in the DFT code, once with HSE06 and twice with dielectric-dependent PBE0, 6 runs (99 atoms): 491 to 1,026 s each on 16 vCPUs (Intel Xeon).", "melt and quench of the insulator on the channel with PET-MAD, 10 runs (276 atoms): 1,271 to 3,115 s each on 16 vCPUs (AMD EPYC).", "r²SCAN relaxation of the stack in the DFT code, 10 runs (366 atoms): 627 to 1,611 s each on 16 vCPUs (Intel Xeon)."]}